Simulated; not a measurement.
{"title": "A matched pair for the selective deposition of HfO₂: HfCp₂Me₂, with SiMe₂(NMe₂)₂ as the inhibitor, on Cu(111) and on HfO₂", "precursor": "HfCp₂Me₂ [bis(cyclopentadienyl)dimethylhafnium]", "inhibitor": "SiMe₂(NMe₂)₂ [bis(dimethylamino)dimethylsilane]", "co-reactant": "H₂O [water]", "series": ["Selective deposition: each precursor, after SiMe₂(NMe₂)₂ [bis(dimethylamino)dimethylsilane], on two surfaces. The first is bare Cu(111), and the second is amorphous HfO₂ with 6.7 OH per nm²", "Selective deposition: HfCp₂Me₂ [bis(cyclopentadienyl)dimethylhafnium], after each inhibitor, on two surfaces. The first is bare Cu(111), and the second is amorphous HfO₂ with 6.7 OH per nm²"], "method": "Plane-wave PAW DFT, on periodic slabs. Learned potentials quenched any glass and proposed the poses and paths, and r²SCAN+rVV10 refined the lowest, so it gives the structures, bond lengths and charges. The other functionals' energies are single points on those structures, with hybrids only where the slab has a gap. A lower pose or path may exist, and only a few sorts of first reaction were searched. On a layer those were up to three sorts at what is left of the surface, and one attack on the inhibitor.", "known_errors": "Such calculations failed our test of whether they predict a measured selectivity. A kinetic rule, which we fixed beforehand, turned their energies into a call of growth on one surface, on the other, or with no selectivity. It was right for 22 of 50 published cases (44%), where always saying “no selectivity” is right for 25. Of the 25 selective cases it got 6 and had 3 backwards, and it called 9 of the other 25 selective. Where all the functionals agreed it was right for 19 of 38. On 24 further cases it got 11, as does that same guess. This tests the slabs, the energies and that rule together, and says nothing of any one energy's accuracy. The simpler comparisons of rates that are given here weren't tested themselves, and neither they nor the methods' agreement should be read as a forecast of whether or where a film grows. Each surface is one small, ideal patch, which is taken to stay as it is. A rate is that of the most reactive site that was found, however scarce, so a face with few such sites can seem as reactive as one with many. Steps, grain boundaries, dirt, later reactions, the precursor's decomposition in the gas and the growth of nuclei are left out, so a ratio of first steps' rates isn't a film's selectivity. This method's transition states missed our check against measurements: r²SCAN+rVV10 put 18 of 19, mostly of small molecules on silicon and metals, lower against the gas than experiments do, and was off by 0.38 eV on average (76% of their mean size, or 3.7 decades in a rate at 250 °C), and rev-vdW-DF2 by 0.30 eV (59%). A second check judged r²SCAN+rVV10's mean errors by pass marks that we fixed beforehand. Its measurements are mostly of small molecules, and its desorptions mostly of weakly bound ones, near 200 K. The 55 free-energy barriers to desorption from metals were 22% off, mostly too high, which passes, but is no better than guessing one value for all (rev-vdW-DF2 was 30% off, mostly too low, and misses). Without Au and Ag r²SCAN+rVV10's error is 32%, which would miss. The 31 on bare oxides and graphite were 18% off, which passes (rev-vdW-DF2 was 29% off, and misses). The 20 prefactors of desorption were 1.5 decades off, mostly too high, which only just passes, but is no better than guessing one value for all. The 16 free-energy barriers to a first reaction on metals were 26% off, mostly too low, which misses (rev-vdW-DF2 was 26% off, mostly too low, and misses). The 14 free-energy barriers to a layer's decomposition on metals were 51% off, mostly too high, which misses, and is no better than guessing one value for all (rev-vdW-DF2 was 50% off, and misses). The worst was four times too high, in a perfect layer that left its fragments no free site, and 3 more layers gave no value. The 10 chances that a precursor reacts at a collision were 4.2 decades off, too high in 8, which misses, and is no better than guessing one value for all (rev-vdW-DF2 was 4.0 decades off, too high in 8, and misses). About half of those references are our estimates from the dose that saturates a face, whereas the calculation is for its best site. The 12 chances that H₂ or CH₄ reacts at a collision with a metal were 1.6 decades off, too high in 12, which passes (rev-vdW-DF2 was 1.0 decades off, too high in 10, and passes). The 43 full layers' densities were 27% off, which misses. On metals the outcome was right for 42 of 43 molecules that react on heating, and 18 of 27 that leave whole, which misses. Another 5 of its slowest cases hadn't ended. No rate was checked for a precursor of Mo, Ru or Hf, on a native oxide, or for any precursor on a layer.", "definitions": "Energies are electronic ones, in eV, with no zero-point term. A binding energy, a top and a reaction energy count from the surface and the molecule apart, and are negative where they lie lower. A reaction's top is its highest saddle, or what stands in for one, and its products may lie higher still. Its barrier is that top above the whole molecule's bound state, as it's given. No barrier was searched between that state and the gas or a path's start, so the desorption barrier is taken as the binding's size. A reaction's values are those of the site where its path was followed, and its product may lie lower at another. A table of the fastest reaction's rates takes each method's own fastest at each temperature. But on a layer each reaction's way in from the gas was followed too, and gives the top where it's the harder step. A layer's loss counts from the intact layer, with any co-reactant apart. It's that of one of the better-held molecules, so a weaker one may go sooner, and the last ones later. A method that has no value for it is given r²SCAN+rVV10's in the fates. Those and the uptakes are a freshly dosed layer's, before any co-reactant. A star marks what is bound to the surface, and ·H a molecule or ligand that has taken up a hydrogen.", "rates": {"about": "Rates are by transition-state theory, from each named method's energies on r²SCAN+rVV10's structures, with a value for each temperature. The spread is the range of the methods' logarithms. rev-vdW-DF2 and optB88-vdW are close kin, so their agreement shows little. Gases are ideal, with their translation, rigid rotation, symmetry number and spin. Calculated vibrations are r²SCAN+rVV10's harmonic ones, of the whole molecule and of the surface's light atoms that it engages. A small imaginary one counts as real, and any under 50 cm⁻¹ is raised to that. Estimated vibrations come from a rule of ours, which turns a gas's rigid motions into soft vibrations and is fitted to calculated ones, so their prefactors are only typical ones. On 919 calculated states, most of them outside that fit, it misses the free energy's thermal part by 12% on average (about 13-fold in a rate at 280 °C), and by far more with bulky ligands, so it's shifted to match a like calculated state where there is one. For a bulky precursor that is bonded or reacting on an insulator's layer, that shift instead comes from fits of ours to how tightly its structure is held, made on about 4,000 calculated states. With each face left out in turn, they miss those states' thermal part by 5% on average (about threefold in a rate at 250 °C). They're less sure in the most crowded states, and at a top that is no saddle. Every site is taken to cover 0.2 nm², to match the calculated one, to ignore its neighbours and to trap each molecule that strikes it while it's empty. Desorption follows from that by detailed balance. “At once” marks a constant over kT/h, about 10¹³ s⁻¹, where this theory fails and no spread is given. A reaction's rate is how fast an unreacted site is converted for good, if that were its only reaction. A product can fall back until its by-product leaves, or until a further step uses it up, which is assumed to take a second. Only the time that a site spends unreacted is counted, so a rate can exceed that step's. A layer's group that leaves as a molecule counts as lost only once it's in the gas. An H atom that splits off an arriving molecule on a metal is assumed not to return. The rate includes the wait for a molecule, so it can't exceed the collisions, and methods that all reach that limit may still differ on the barrier. Tunnelling, other conformers and a weakly bound molecule's free gliding are left out, so the spread isn't the whole error. These are single steps on an ideal face, and not rates of growth.", "celsius": [150, 250, 350], "pressures_Pa": {"precursor": 10, "inhibitor": 100, "co-reactant": 100}}, "surfaces": {"Cu(111)": {"is": "bare Cu(111)", "work_function_eV": {"r²SCAN+rVV10": 4.93}}, "HfO₂": {"is": "amorphous HfO₂ with 6.7 OH per nm²", "note": "This is one patch of 1.2 nm² of one glass, whose sites differ from each other and from other patches'.", "slab's_band_edges_from_the_vacuum_eV": {"r²SCAN+rVV10": {"highest_filled": -5.69, "lowest_empty": -1.4}, "HSE06-D3(BJ)": {"highest_filled": -6.39, "lowest_empty": -1.07}}}}, "precursor_on_the_clean_surfaces": {"Cu(111)": {"cell": "0.88 nm², 64 atoms before the gas, 4×4 k-points and 510 eV", "whole_molecule": {"shortest_distances_Å": {"its H to the face's Cu": 1.99}, "bader_charge_of_the_bound_molecule_e": 0.03, "binding_energy_eV": {"r²SCAN+rVV10": -0.93, "rev-vdW-DF2": -0.69, "optB88-vdW": -0.87, "spread": "0.24 eV (26%)"}, "vibrations": "calculated", "desorption": {"log10_prefactor_per_second_at_250_C": 17.3, "log10_rate_constant_per_second": {"r²SCAN+rVV10": [7.1, 9.0, 10.4], "rev-vdW-DF2": [9.9, 11.3, 12.3], "optB88-vdW": [7.8, 9.7, 10.9], "spread": [2.8, 2.3, 1.9]}}}, "fastest_reaction_by_r²SCAN+rVV10_at_250_C": {"equation": "HfCp₂Me₂ → C₁₂H₁₅Hf* + H*, by C–H scission", "doubts": ["Some of these results are doubtful; see the notes after them."], "sort": "scission of one of its C–H bonds", "lengths_at_its_top_Å": {"C–H, parting": 1.7}, "bader_charge_of_the_gas's_atoms_at_its_end_e": -0.74, "barrier_eV": {"r²SCAN+rVV10": 1.18, "rev-vdW-DF2": 1.3, "optB88-vdW": 1.38, "spread": "0.20 eV (17%)"}, "reaction_energy_eV": {"r²SCAN+rVV10": -0.82, "rev-vdW-DF2": -0.26, "optB88-vdW": -0.34, "spread": "0.56 eV (68%)"}, "vibrations": "calculated", "log10_prefactor_per_second_at_250_C": 12.9, "notes_on_the_results": {"doubts": ["By r²SCAN+rVV10 at 250 °C its H could return within a second, so its rate holds only if that H is carried off.", "Its reaction energy is that of a lower form of the product, to which no way was calculated."]}}, "log10_rate_of_the_fastest_reaction_per_site_per_second": {"r²SCAN+rVV10": [-2.2, -1.9, -1.6], "rev-vdW-DF2": [-6.4, -5.3, -4.5], "optB88-vdW": [-5.3, -4.4, -3.8], "spread": [4.2, 3.4, 2.9]}, "other_reactions": [{"equation": "HfCp₂Me₂ → HfC₁₁H₁₃* + CH₃*", "doubts": ["Some of these results are doubtful; see the notes after them."], "r²SCAN+rVV10": {"reaction_energy_eV": -0.92}, "notes_on_the_results": {"doubts": ["Its top is a constrained structure, and no saddle.", "At 250 °C its product mostly falls back.", "On its path the molecule comes near its periodic image, so the values include that contact."]}}, {"equation": "HfCp₂Me₂ → Hf(C₅H₅)₂Me* + Me*", "doubts": ["Its top is the highest structure on the lowest way through all that DFT's search calculated, and may be no true saddle.", "Some of these results are doubtful; see the notes after them."], "r²SCAN+rVV10": {"reaction_energy_eV": -0.95}, "notes_on_the_results": {"doubts": ["At 250 °C its product mostly falls back.", "Its top has no imaginary vibration among the atoms that were moved, so it's very flat, or needs more of the face to move."]}}, {"equation": "HfCp₂Me₂ → Hf(C₅H₅)Me₂* + C₅H₅*", "doubts": ["Some of these results are doubtful; see the notes after them."], "r²SCAN+rVV10": {"reaction_energy_eV": -0.96}, "notes_on_the_results": {"doubts": ["At 250 °C its product mostly falls back.", "On its path the molecule comes near its periodic image, so the values include that contact."]}}]}}, "inhibitor_on_the_clean_surfaces": {"Cu(111)": {"cell": "0.88 nm², 64 atoms before the gas, 4×4 k-points and 510 eV", "whole_molecule": {"shortest_distances_Å": {"its N to the face's Cu": 2.35}, "its_most_stretched_bond": "Si–N, by 3%", "bader_charge_of_the_bound_molecule_e": 0.01, "binding_energy_eV": {"r²SCAN+rVV10": -1.16, "rev-vdW-DF2": -0.77, "optB88-vdW": -0.94, "spread": "0.39 eV (34%)"}, "vibrations": "calculated", "desorption": {"log10_prefactor_per_second_at_250_C": 19.7, "log10_rate_constant_per_second": {"r²SCAN+rVV10": [6.9, 9.4, 11.0], "rev-vdW-DF2": [11.5, "at once", "at once"], "optB88-vdW": [9.5, 11.5, 12.8], "spread": [4.6, null, null]}}}, "fastest_reaction_by_r²SCAN+rVV10_at_250_C": {"equation": "SiMe₂(NMe₂)₂ → C₆H₁₇N₂Si* + H*, by C–H scission", "doubts": ["Some of these results are doubtful; see the notes after them."], "sort": "scission of one of its C–H bonds", "lengths_at_its_top_Å": {"C–H, parting": 1.96}, "bader_charge_of_the_gas's_atoms_at_its_end_e": -0.38, "barrier_eV": {"r²SCAN+rVV10": 1.09, "rev-vdW-DF2": 0.92, "optB88-vdW": 0.98, "spread": "0.17 eV (16%)"}, "top_eV": {"r²SCAN+rVV10": -0.06, "rev-vdW-DF2": 0.15, "optB88-vdW": 0.04, "spread": "0.21 eV"}, "reaction_energy_eV": {"r²SCAN+rVV10": -0.47, "rev-vdW-DF2": -0.07, "optB88-vdW": -0.18, "spread": "0.40 eV (85%)"}, "vibrations": "calculated", "log10_prefactor_per_second_at_250_C": 14.9, "notes_on_the_results": {"doubts": ["By r²SCAN+rVV10 at 250 °C its H could return within a second, so its rate holds only if that H is carried off.", "Its reaction energy is that of a lower form of the product, to which no way was calculated."]}}, "log10_rate_of_the_fastest_reaction_per_site_per_second": {"r²SCAN+rVV10": [1.8, 1.5, 1.3], "rev-vdW-DF2": [-0.7, -0.6, -0.5], "optB88-vdW": [0.6, 0.5, 0.4], "spread": [2.5, 2.1, 1.8]}, "other_reactions": [{"equation": "SiMe₂(NMe₂)₂ → SiMe₂(NMe₂)* + NMe₂*", "doubts": ["Some of these results are doubtful; see the notes after them."], "r²SCAN+rVV10": {"reaction_energy_eV": -0.65}, "notes_on_the_results": {"doubts": ["At 250 °C its product mostly falls back.", "Another proposed path, which might be lower, came to nothing in DFT.", "On its path the molecule comes near its periodic image, so the values include that contact.", "Its reaction energy is that of a lower form of the product, to which no way was calculated."]}}]}, "HfO₂": {"whole_molecule": {"shortest_distances_Å": {"its N to the face's Hf": 2.64}, "its_most_stretched_bond": "Si–N, by 5%", "bader_charge_of_the_bound_molecule_e": 0.03, "binding_energy_eV": {"r²SCAN+rVV10": -1.23, "rev-vdW-DF2": -0.95, "optB88-vdW": -1.27, "HSE06-D3(BJ)": -1.35, "ωB97M-V": -1.39, "spread": "0.44 eV (36%)"}, "vibrations": "calculated", "desorption": {"log10_prefactor_per_second_at_250_C": 19.9, "log10_rate_constant_per_second": {"r²SCAN+rVV10": [6.8, 9.3, 11.0], "rev-vdW-DF2": [10.1, 12.0, "at once"], "optB88-vdW": [6.4, 9.0, 10.7], "HSE06-D3(BJ)": [5.3, 8.1, 10.0], "ωB97M-V": [5.0, 7.8, 9.7], "spread": [5.1, 4.2, null]}}}, "fastest_reaction_by_r²SCAN+rVV10_at_250_C": {"equation": "O–H* + SiMe₂(NMe₂)₂ → O–SiMe₂(NMe₂)* + HNMe₂", "sort": "exchange of its NMe₂ with the face's O–H", "lengths_at_its_top_Å": {"O–H, parting": 1.02, "H–N, forming": 1.61, "Si–O, forming": 2.42}, "barrier_eV": {"r²SCAN+rVV10": 0.66, "rev-vdW-DF2": 0.56, "optB88-vdW": 0.65, "HSE06-D3(BJ)": 0.81, "ωB97M-V": 0.82, "spread": "0.26 eV (39%)"}, "top_eV": {"r²SCAN+rVV10": -0.57, "rev-vdW-DF2": -0.39, "optB88-vdW": -0.61, "HSE06-D3(BJ)": -0.54, "ωB97M-V": -0.57, "spread": "0.22 eV (39%)"}, "reaction_energy_with_the_by_product_in_the_gas_eV": {"r²SCAN+rVV10": -1.39, "rev-vdW-DF2": -1.27, "optB88-vdW": -1.4, "HSE06-D3(BJ)": -1.47, "ωB97M-V": -1.35, "spread": "0.20 eV (14%)"}, "desorption_barrier_of_the_by_product_eV": {"r²SCAN+rVV10": 0.76, "rev-vdW-DF2": 0.74, "optB88-vdW": 0.87, "HSE06-D3(BJ)": 0.85, "ωB97M-V": 0.75, "spread": "0.13 eV (17%)"}, "vibrations": "calculated", "log10_prefactor_per_second_at_250_C": 11.0}, "log10_rate_of_the_fastest_reaction_per_site_per_second": {"r²SCAN+rVV10": [1.9, 0.8, 0.1], "rev-vdW-DF2": [-0.2, -0.9, -1.3], "optB88-vdW": [2.4, 1.2, 0.4], "HSE06-D3(BJ)": [1.3, 0.6, -0.1], "ωB97M-V": [1.3, 0.8, 0.0], "spread": [2.6, 2.1, 1.7]}, "other_reactions": [{"equation": "SiMe₂(NMe₂)₂ → SiMe₂(NMe₂)* + NMe₂*", "doubts": ["Some of these results are doubtful; see the notes after them."], "r²SCAN+rVV10": {"reaction_energy_eV": -0.83}, "notes_on_the_results": {"doubts": ["At 250 °C its product mostly falls back.", "Its reaction energy is that of a lower form of the product, to which no way was calculated."]}}]}}, "inhibitor_layers": {"Cu(111)": {"form": "a layer of SiC₆H₁₇N₂ from SiMe₂(NMe₂)₂, held by C–Cu bonds (SiMe₂(NMe₂)₂ → SiC₆H₁₇N₂* + ½ H₂)", "molecules_in_the_cell": 3, "molecules_per_nm2": 2.0, "height_Å": 6.1, "bonds_to_the_face": {"C–Cu": {"for_each_molecule": 1.7, "mean_Å": 2.16}, "N–Cu": {"for_each_molecule": 0.7, "mean_Å": 2.19}}, "share_of_the_face_hidden_from_above": 0.95, "widest_opening_from_above_Å": 1.1, "widest_opening_with_one_missing_Å": 5.5, "energy_of_adding_the_first_eV": {"r²SCAN+rVV10": -0.42, "rev-vdW-DF2": 0.03, "optB88-vdW": -0.05, "spread": "0.45 eV (107%)"}, "notes_on_the_results": {"doubts": ["By r²SCAN+rVV10 this form wouldn't be taken up in 100 s at 100 Pa and then stay for a second, between 100 and 300 °C, so the layer may not form.", "At 200 °C, with the inhibitor at 100 Pa and what it gives off at 0.1 Pa, this layer's free energy is about 1.4 eV a cell above that of the clean face, by r²SCAN+rVV10 and a lone molecule's thermal terms. So it would fill only with more of the inhibitor, or less of that gas."]}}, "HfO₂": {"form": "a layer of SiC₄H₁₂N from SiMe₂(NMe₂)₂, held by Si–O bonds, in place of some of the face's H (SiMe₂(NMe₂)₂ + H* → SiC₄H₁₂N* + C₂H₇N)", "molecules_in_the_cell": 2, "molecules_per_nm2": 1.7, "height_Å": 3.8, "bonds_to_the_face": {"Si–O": {"for_each_molecule": 1.0, "mean_Å": 1.63}}, "hydrogen_bonds": {"the face's O–H to its N": {"for_each_molecule": 1.0, "mean_Å": 1.73}}, "share_of_the_face_hidden_from_above": 0.65, "widest_opening_from_above_Å": 3.9, "widest_opening_with_one_missing_Å": 8.4, "face's_protons_left_in_the_cell": {"O–H": 6}, "energy_of_adding_the_first_eV": {"r²SCAN+rVV10": -1.39, "rev-vdW-DF2": -1.26, "optB88-vdW": -1.4, "HSE06-D3(BJ)": -1.47, "ωB97M-V": -1.35, "spread": "0.21 eV (15%)"}, "loss_by_heat": {"equation": "C₄H₁₂NOSi* + H* → C₄H₁₃NOSi", "top_eV": {"r²SCAN+rVV10": 1.0, "rev-vdW-DF2": 1.06, "optB88-vdW": 1.05, "HSE06-D3(BJ)": 1.04, "ωB97M-V": 0.95, "spread": "0.11 eV (11%)"}, "note": "In r²SCAN+rVV10 its top is crossed far faster than this, and the rate is set by the escape of what leaves.", "reaction_energy_with_the_by_product_adsorbed_eV": {"r²SCAN+rVV10": 0.96, "rev-vdW-DF2": 1.02, "optB88-vdW": 0.99, "HSE06-D3(BJ)": 0.99, "ωB97M-V": 0.86, "spread": "0.16 eV (17%)"}, "reaction_energy_with_the_by_product_in_the_gas_eV": {"r²SCAN+rVV10": 2.64, "rev-vdW-DF2": 2.44, "optB88-vdW": 2.71, "HSE06-D3(BJ)": 2.67, "ωB97M-V": 2.68, "spread": "0.27 eV (10%)"}, "vibrations": "calculated", "log10_rate_per_molecule_per_second": {"r²SCAN+rVV10": [-11.4, -5.6, -1.7], "rev-vdW-DF2": [-9.0, -3.6, 0.0], "optB88-vdW": [-12.2, -6.2, -2.2], "HSE06-D3(BJ)": [-11.7, -5.9, -1.9], "ωB97M-V": [-11.9, -6.0, -2.0], "spread": [3.2, 2.6, 2.2]}}, "loss_by_H₂O": {"equation": "C₄H₁₂NOSi* + H₂O → C₄H₁₃NOSi + OH*", "top_eV": {"r²SCAN+rVV10": -0.08, "rev-vdW-DF2": -0.01, "optB88-vdW": -0.1, "HSE06-D3(BJ)": 0.02, "ωB97M-V": -0.02, "spread": "0.12 eV"}, "note": "In r²SCAN+rVV10 its top is crossed far faster than this, and the rate is set by the escape of what leaves.", "reaction_energy_with_the_by_product_adsorbed_eV": {"r²SCAN+rVV10": -0.1, "rev-vdW-DF2": -0.01, "optB88-vdW": -0.12, "HSE06-D3(BJ)": -0.01, "ωB97M-V": -0.11, "spread": "0.11 eV (110%)"}, "reaction_energy_with_the_by_product_in_the_gas_eV": {"r²SCAN+rVV10": 0.99, "rev-vdW-DF2": 0.94, "optB88-vdW": 1.13, "HSE06-D3(BJ)": 1.14, "ωB97M-V": 1.01, "spread": "0.20 eV (20%)"}, "vibrations": "calculated", "log10_rate_per_molecule_per_second": {"r²SCAN+rVV10": [-3.0, -0.9, 0.6], "rev-vdW-DF2": [-2.5, -0.4, 0.9], "optB88-vdW": [-4.8, -2.3, -0.6], "HSE06-D3(BJ)": [-4.9, -2.4, -0.7], "ωB97M-V": [-3.3, -1.1, 0.4], "spread": [2.4, 2.0, 1.6]}}}}, "precursor_on_a_full_layer": {"Cu(111)": "It wasn't calculated, since this layer isn't shown to stay at any of these temperatures, by any of the methods.", "HfO₂": {"not_searched": ["The clean face's reaction HfCp₂Me₂ → Hf(C₅H₅)₂Me* + Me* wasn't searched here."], "whole_molecule": {"shortest_distances_Å": {"its C to an inhibitor's H": 2.55}, "height_of_its_Hf_above_the_undisturbed_layer's_highest_heavy_atom_Å": 1.4, "bader_charge_of_the_bound_molecule_e": 0.0, "binding_energy_eV": {"r²SCAN+rVV10": -0.62, "rev-vdW-DF2": -0.52, "optB88-vdW": -0.82, "HSE06-D3(BJ)": -0.74, "ωB97M-V": -0.76, "spread": "0.30 eV (48%)"}, "vibrations": "estimated", "desorption": {"log10_prefactor_per_second_at_250_C": 17.8, "log10_rate_constant_per_second": {"r²SCAN+rVV10": [11.8, 12.9, "at once"], "rev-vdW-DF2": [12.9, "at once", "at once"], "optB88-vdW": [9.4, 11.0, 12.1], "HSE06-D3(BJ)": [10.3, 11.8, 12.7], "ωB97M-V": [10.1, 11.6, 12.6], "spread": [3.5, null, null]}}}, "fastest_reaction_by_r²SCAN+rVV10_at_250_C": {"equation": "O–H* + HfCp₂Me₂ → O–Hf(C₅H₅)₂Me* + CH₄", "doubts": ["Some of these results are doubtful; see the notes after them."], "sort": "exchange of its Me with the face's O–H", "lengths_at_its_top_Å": {"O–H, parting": 1.04, "Hf–C, parting": 2.65, "H–C, forming": 1.57, "Hf–O, forming": 2.24}, "barrier_eV": {"r²SCAN+rVV10": 2.08, "rev-vdW-DF2": 2.15, "optB88-vdW": 2.03, "HSE06-D3(BJ)": 2.1, "ωB97M-V": 2.06, "spread": "0.12 eV (6%)"}, "top_eV": {"r²SCAN+rVV10": 1.46, "rev-vdW-DF2": 1.63, "optB88-vdW": 1.21, "HSE06-D3(BJ)": 1.36, "ωB97M-V": 1.31, "spread": "0.42 eV (29%)"}, "vibrations": "estimated", "log10_prefactor_per_second_at_250_C": 10.8, "notes_on_the_results": {"doubts": ["Other bonds changed too, or an inhibitor was pushed up, and the energies include that."]}}, "log10_rate_of_the_fastest_reaction_per_site_per_second": {"r²SCAN+rVV10": [-21.8, -18.2, -15.8], "rev-vdW-DF2": [-23.8, -19.8, -17.1], "optB88-vdW": [-18.7, -15.8, -13.7], "HSE06-D3(BJ)": [-20.6, -17.3, -15.0], "ωB97M-V": [-19.9, -16.7, -14.5], "spread": [5.1, 4.0, 3.4]}}}, "precursor_on_a_layer_with_one_molecule_missing": {"Cu(111)": "It wasn't calculated, since this layer isn't shown to stay at any of these temperatures, by any of the methods."}, "comparison": {"about": "These are calculated steps on ideal slabs, and no forecast of whether or where a film grows, even where the methods agree. A rule that we built on such steps called 22 of 50 published cases of selective deposition rightly (44%), where always saying “no selectivity” gets 25. What follows comes from the same states as the rates above. The precursor's uptake is how often an empty site gains it for at least a second. Where the bound molecule stays that long, every collision is assumed to count, less any that a calculated saddle before that state turns back. Otherwise it's the collisions times the chance of its likeliest reaction that leaves its central atom there. It has a range where a product can fall back or carry that atom off, or where the whole molecule, if it ignored its neighbours, would fill most sites but leaves within a second, as the further step that uses that state up takes a second or no time. Where r²SCAN+rVV10 has a by-product leave within that second, its calculated exit is the further step, and gives no range. By our own criterion the inhibitor stays where a lone molecule takes the layer's form within 100 s at 100 Pa, and then can't return to the gas within a second. A form that loses an H to a metal, or an acidic one to a bare metallic nitride's N or a metal's adsorbed O (whose hop to the metal is assumed), stays instead unless it's over 0.2 eV uphill in free energy, with that H adsorbed or gone as H₂ at 0.1 Pa, and always where we lack the H's energy. The layer is then taken to be complete, unless heat removes one of its molecules, or takes one over the top of a scission on a metal (other than a β hydrogen's), within a second, which may only thin it, and the precursor then has no rate. Nor has it where a form that wouldn't last crosses such a top, or loses one of two fragments other than H, sooner than it returns to the gas. Otherwise, where no form stays the surface is taken to be clean, though a few molecules may still break there, and where only another form does, whose layer wasn't calculated, the precursor has no rate. A layer is full by our own cut-off on what a further molecule gains, and a missing molecule's site is as it was before the inhibitor came. Further bonds, cross-links and reactions of a molecule's leftover ligands are left out, and only a few sorts of loss were searched. A form that has given off a by-product is assumed not to return, though on a hydroxylated oxide it might, by taking a neighbouring OH's proton.", "the_inhibitor's_fate": {"Cu(111)": {"r²SCAN+rVV10": ["has no known fate (its layer's energies and a lone molecule's disagree)", "doesn't stay", "doesn't stay"], "rev-vdW-DF2": ["doesn't stay", "doesn't stay", "doesn't stay"], "optB88-vdW": ["doesn't stay", "doesn't stay", "doesn't stay"]}, "HfO₂": {"r²SCAN+rVV10": ["stays", "stays", "stays"], "rev-vdW-DF2": ["stays", "stays", "stays"], "optB88-vdW": ["stays", "stays", "stays"], "HSE06-D3(BJ)": ["stays", "stays", "stays"], "ωB97M-V": ["stays", "stays", "stays"]}}, "log10_of_the_precursor's_uptake_on_Cu(111)_over_that_on_HfO₂": {"without the inhibitor": {"r²SCAN+rVV10": ["-4.5 to -0.5", "-3.2 to -0.3", "-2.4 to -0.1"], "rev-vdW-DF2": ["-6.7 to -3.0", "-5.1 to -2.3", "-3.9 to -1.8"], "optB88-vdW": ["-9.4 to -4.0", "-6.0 to -3.1", "-4.7 to -2.5"], "spread": [4.9, 2.8, 2.4]}}, "at_250_C": {"the inhibitor": "By r²SCAN+rVV10, on Cu(111) the inhibitor doesn't stay, and on HfO₂ it stays. On HfO₂ H₂O removes a better-held molecule of the layer in about 10^1 s (C₄H₁₂NOSi* + H₂O → C₄H₁₃NOSi + OH*, +1.0 eV). What that leaves can differ from the calculated gap. On HfO₂ one more molecule would still lower the free energy, by about 0.7 eV, so a real layer may be denser, and may block better. On HfO₂ each of its molecules keeps a reactive group on its Si, whose further reactions are left out. The film's own surface is like HfO₂, so in this model further doses of the inhibitor would fare on the film as they do there.", "without the inhibitor": "By r²SCAN+rVV10, on Cu(111) the precursor is taken up by reacting (HfCp₂Me₂ → C₁₂H₁₅Hf* + H*, by C–H scission), at about 10^-2 s⁻¹, or at very roughly 10^1 s⁻¹ if the product of another path (HfCp₂Me₂ → Hf(C₅H₅)₂Me* + Me*), which can fall back, is used up at once. On Cu(111) that holds only if the H that it loses doesn't return, which is unlikely unless it reacts further, as the step is uphill in free energy even with that H gone as H₂. On HfO₂ the precursor is taken up by reacting (O–H* + HfCp₂Me₂ → O–Hf(C₅H₅)₂Me* + CH₄), at about 10^1 s⁻¹. Its calculated uptake is left undecided between the two by r²SCAN+rVV10, but at least tenfold faster on HfO₂ by rev-vdW-DF2 and optB88-vdW."}}, "run_times": {"about": "Measured hours of all the calculations that this pair draws on, most of which other records share. A card is a GPU.", "programs": ["dft", "dft", "PET-MAD-S 1.6.0", "dft-python", "simple-dftd3 1.7"], "r²SCAN+rVV10": {"core_hours": 2140.88, "card_hours": 0.21}, "rev-vdW-DF2": {"core_hours": 122.36}, "optB88-vdW": {"core_hours": 135.12}, "HSE06-D3(BJ)": {"core_hours": 82.98, "card_hours": 0.32}, "ωB97M-V": {"core_hours": 510.4, "card_hours": 0.62}, "searches, and other runs": {"core_hours": 787.61, "card_hours": 0.33}}}